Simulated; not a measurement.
{"formula": "Sc6Pd2Si", "space_group": "P-62m", "property": "orbital make-up of the electronic states", "method": {"name": "r²SCAN, with Löwdin's projections of the states", "program": "our DFT code", "known_error": "In our tests on 61 crystals, our DFT code and VASP agreed within 0.05 eV on a centre and 1 point on a share nine times in ten, but another choice of orbitals often changes a share by 10 to 60% of itself, and typically moves a centre by 0.1 eV, or by 0.3 for an early metal's d and 0.7 for a metal's p."}, "notes": ["Our DFT code projects the states on free atoms' orbitals, made orthogonal by Löwdin's method, and our own script averages over energy, so counts and shares are approximate.", "A shell's centre is the mean energy of the middle 80% of its filled states, over all its element's atoms, and its marks are the means around their 10% and 90% points. Its count includes its share of the bonds, so a formally empty shell has one too.", "Energies are from the Fermi level, and states are counted down to −12 eV, or −17 for Sc 3d and Si 3p. A shell may have gaps between its marks, so its centre is a mean and needn't be a level. Weight in a distant band can pull a mark far out, and the centre too.", "Densities of states are of both spins, and are converged to about 5%, except beside narrow peaks and in dips. Those at the Fermi level are averaged over about 0.1 eV, so beside a steep edge they take in its tail.", "The rest of the states lies in shells that aren't named, such as most elements' outer s, or in no orbital, as between the atoms. Most metals' empty p shells aren't projected on, so their neighbours' counts and shares take in part of that weight.", "The d shell of Sc is wide enough to take in part of the neighbours' states, so its weight in the filled states and at the Fermi level can be too high.", "The remaining notes are on the crystal's structure and ground state.", "r²SCAN can give a metal moments that are too large, or that the real one lacks, and can choose the wrong order."], "values": {"filled_shells": {"Sc 3d": {"electrons_per_atom": 1.8, "centre_eV": -1.53, "lower_mark_eV": -3.9, "upper_mark_eV": -0.2}, "Pd 4d": {"electrons_per_atom": 9.3, "centre_eV": -3.57, "lower_mark_eV": -4.0, "upper_mark_eV": -2.9}, "Si 3p": {"electrons_per_atom": 3.5, "centre_eV": -2.57, "lower_mark_eV": -4.1, "upper_mark_eV": -1.1}}, "states_at_the_fermi_level_per_eV_per_atom": 0.48, "mean_states_per_eV_per_atom_in_ranges_from_the_fermi_level": {"−1.5 to 0 eV": 0.7, "−0.3 to 0 eV": 0.97, "0 to 0.3 eV": 0.89, "0 to 1.5 eV": 1.1}, "shares_at_the_fermi_level_percent": {"Sc 3d": 75, "Pd 4d": 4, "Si 3p": 3, "the rest": 18}, "states_at_the_fermi_level_per_eV_per_atom_of_its_element": {"Sc 3d": 0.54, "Pd 4d": 0.076, "Si 3p": 0.13}}, "structure": {"cell": {"a": 7.228, "c": 4.086}, "sites": [["Sc", "3f", 0.2588, 0, 0], ["Sc", "3g", 0.6002, 0, 0.5], ["Pd", "2c", "1/3", "2/3", 0], ["Si", "1b", 0, 0, 0.5]], "relaxed_in": "r²SCAN", "starting_structure": "a calculated one from the Open Quantum Materials Database"}, "ground_state": {"method": "r²SCAN", "program": "our DFT code", "energy_above_hull_meV_per_atom": 92, "magnetic_order": "antiferromagnetic"}, "notes_on_the_results": {"notes": ["Within 1.5 eV of the Fermi level the density of states, per eV and atom and averaged over about 0.1 eV, is highest (1.68) at +0.50 eV. It stays above half of that from +0.12 to +1.13 eV. Within 1.5 eV of the Fermi level it is lowest (0.33) at the lower end of that range."]}, "run_times": {"this_property": ["Our DFT code, r²SCAN single point with density of states (18 atoms, 180 k-points, 968-point k-mesh for the density of states, spin-polarised): 53 s on 16 vCPUs (AMD EPYC)."]}}